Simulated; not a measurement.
{"formula": "Ta2Sb2S7", "space_group": "Imm2", "property": "point defect", "of": {"defect": "interstitial H"}, "method": {"name": "r²SCAN+rVV10 supercell at one k-point, searched from several starting structures in PBEsol, corrected for its size, and set against HSE06's band edges", "program": "VASP 6.6.1, with our DFT code for the band edges and the permittivity, and pydefect 0.10.1 for the correction", "known_error": "Hydrogen's levels were 0.07 eV from measured ones on average in eight semiconductors; formation energies were 0.5 eV off for Schottky and Frenkel pairs, nearly all in halides, and a like calculation of neutral oxygen vacancies was 0.8 eV off."}, "notes": ["Charges from +1 to −1 were calculated, in a supercell of 55 atoms whose images lie 12.2 Å apart. There, at one mean-value k-point, away from Γ, VASP relaxed 13 defect structures with PBEsol, and then, with r²SCAN+rVV10, the best at each charge that the defect held. A relaxation stops, often at its first step in the second functional, once it is predicted to gain under 4 meV more in the first or 8 meV in the second, and that gain is counted. One that runs out of steps may have up to 50 meV left. The size correction (after Kumagai and Oba) uses a static permittivity of 10 to 81 by axis.", "H₂ is taken as no richer than at 1000 K and 1 bar, and all else is at 0 K. Steam and hydrogen's other gaseous compounds are counted only as solids at 0 K, so in a crystal that hydrogen reduces easily the true formation energy is higher."], "caution": "Some of these results are doubtful; see the notes after them.", "values": {"host_band_gap_eV": 0.65, "stable_charges": [1, -1], "further_charges_may_be_stable": true, "transition_levels": [{"charges": "+1/-1", "above_valence_band_eV": 0.57, "below_conduction_band_eV": 0.08}], "formation_energy_with_fermi_level_at_valence_band_top_eV": {"+1": 0.56, "-1": 1.71}, "formation_energy_with_fermi_level_in_mid_gap_eV": 0.89, "growth_for_these_energies": {"favours_the_defect": "most", "chemical_potentials_from_elements_at_0_K_eV": {"H": -0.71}, "in_equilibrium_with": ["H₂ gas at 1000 K and 1 bar"]}}, "structure": {"cell": {"a": 3.467, "b": 13.276, "c": 12.176}, "sites": [["Ta", "2a", 0, 0, 0], ["Ta", "2b", 0, 0.5, 0.2583], ["Sb", "4d", 0, 0.2009, 0.5314], ["S", "2a", 0, 0, 0.6011], ["S", "4d", 0, 0.1147, 0.8477], ["S", "4d", 0, 0.3072, 0.1767], ["S", "4d", 0, 0.3909, 0.5844]], "relaxed_in": "r²SCAN+rVV10", "starting_structure": "a calculated one from the Alexandria database"}, "ground_state": {"method": "r²SCAN+rVV10", "program": "our DFT code", "energy_above_hull_meV_per_atom": 108, "magnetic_order": "none"}, "notes_on_the_results": {"notes": ["Aligned by the mean electrostatic potential, HSE06's valence-band top lies 0.13 eV below r²SCAN+rVV10's, and its conduction-band bottom 0.16 eV above r²SCAN+rVV10's, whose gap is 0.36 eV with the supercell's settings. These values leave out spin–orbit coupling, which narrows the ground state's gap by 0.02 eV. Unless it is said below, a deep level stays put while those edges move, so its depth changes by that edge's shift.", "The level (+1/−1) takes more than one electron at once, but there the charge 0 lies 0.07 eV higher by a hydrogen-like estimate, so near that a negative U isn't shown.", "At a charge of +1, it has 3 Ta at 1.93 to 2.00 Å. At a charge of −1, it has 2 Sb at 2.00 Å.", "The level (+1/−1) lies so near the conduction-band bottom that the charge −1 may not be stable. Only its likeliest places were calculated, so a lower one may have been missed. Only the nearest neighbours are listed, so longer bonds may be left out.", "The remaining notes are on the crystal's structure and ground state.", "In r²SCAN+rVV10, a gap as narrow as this crystal's is often half the real one, or less."]}, "run_times": {"this_property": ["Our DFT code, r²SCAN single point, 2 runs (11 atoms): 8 s (48 k-points) and 16 s (135 k-points) on 4 vCPUs (AMD EPYC).", "Our DFT code, r²SCAN single point with band energies (11 atoms, 81 k-points, bands at 102 k-points): 15 s on 16 vCPUs (AMD EPYC).", "Our DFT code, r²SCAN single point with band energies, 2 runs (11 atoms, 81 k-points): 17 s (bands at 4 k-points) and 24 s (bands at 41 k-points) on 4 vCPUs.", "Our DFT code, HSE06 single point with band energies (11 atoms, 81 k-points, bands at 7 k-points): 3.1 min on 16 vCPUs (Intel Xeon).", "Our DFT code, HSE06 single point (11 atoms, 81 k-points): 1.7 min on 16 vCPUs (Intel Xeon).", "Our DFT code, r²SCAN DFPT Γ-point phonons, permittivity and Born charges with their ground state (11 atoms, 135 k-points, further k-points of its own for the field's response): 3.1 min on 16 vCPUs (Intel Xeon).", "Our DFT code, r²SCAN DFPT Γ-point phonons with their ground state (11 atoms, 640 k-points): 7.6 min on 16 vCPUs (Intel Xeon).", "pydefect, finite-size charge corrections, 13 runs: 2 to 3 s each on 4 vCPUs (AMD EPYC), summing to 31 s.", "Its runs, timed or not, include those on the perfect crystal, and any on an element, but not those behind its hull of competing phases."]}}